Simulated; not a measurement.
{"formula": "FeP4", "space_group": "C2/c", "property": "infrared spectrum", "method": {"name": "r²SCAN, from the harmonic vibrations at Γ and the Born charges", "program": "dft", "known_error": "In our tests of r²SCAN on 200 measured infrared and Raman lines of 41 crystals, half of the frequencies were within 1.6% and nine in ten within 7%, soft ones worst, but no intensity was compared with a measurement."}, "notes": ["By symmetry, the optical modes are 13Ag + 14Bg, seen in Raman spectra alone; and 15Au + 15Bu, seen in infrared spectra alone.", "Only a few kinds of bond are examined in naming a mode's motion, so it may also stretch others.", "The lines are at their harmonic, transverse frequencies. Stability away from Γ wasn't calculated. Intensities are areas, averaged over directions and for a mole of the formula as it's written. A relative one has the largest as 100, and is null where symmetry forbids the line. Brackets give the direction of the field that is absorbed. Only the main shares of the kinetic energy are given.", "The remaining notes are on the crystal's structure and ground state.", "The gap in r²SCAN is typically 20 to 30% too narrow, by our tests."], "structure": {"cell": {"a": 5.044, "b": 10.38, "c": 11.067, "beta": 91.23}, "sites": [["Fe", "4c", 0.25, 0.25, 0], ["Fe", "4e", 0, 0.576, 0.25], ["P", "8f", 0.0395, 0.407, 0.5498], ["P", "8f", 0.0605, 0.1032, 0.5241], ["P", "8f", 0.2009, 0.0721, 0.7161], ["P", "8f", 0.201, 0.2326, 0.2075]], "relaxed_in": "r²SCAN", "starting_structure": "a measured one from the Crystallography Open Database"}, "values": {"infrared_active_lines": 30, "strongest_line_cm-1": 374, "its_intensity_km_per_mol": 542, "total_intensity_km_per_mol": 1816, "highest_polar_longitudinal_frequency_cm-1": 534, "lines": [{"frequency_cm-1": 129, "symmetry": "Au (∥ b)", "relative_intensity": 0, "raman_active": false, "kinetic_energy": "P 70%, Fe 30%"}, {"frequency_cm-1": 130, "symmetry": "Bu (⊥ b)", "relative_intensity": 0, "raman_active": false, "kinetic_energy": "P 71%, Fe 29%"}, {"frequency_cm-1": 130, "symmetry": "Ag", "relative_intensity": null, "raman_active": true, "kinetic_energy": "P 72%, Fe 28%"}, {"frequency_cm-1": 132, "symmetry": "Bg", "relative_intensity": null, "raman_active": true, "kinetic_energy": "P 70%, Fe 30%"}, {"frequency_cm-1": 173, "symmetry": "Bu (⊥ b)", "relative_intensity": 0, "raman_active": false, "kinetic_energy": "P 68%, Fe 32%"}, {"frequency_cm-1": 189, "symmetry": "Au (∥ b)", "relative_intensity": 0, "raman_active": false, "kinetic_energy": "P 74%, Fe 26%"}, {"frequency_cm-1": 225, "symmetry": "Au (∥ b)", "relative_intensity": 0, "raman_active": false, "kinetic_energy": "Fe 62%, P 38%"}, {"frequency_cm-1": 225, "symmetry": "Bg", "relative_intensity": null, "raman_active": true, "kinetic_energy": "P 96%"}, {"frequency_cm-1": 236, "symmetry": "Bu (⊥ b)", "relative_intensity": 2, "raman_active": false, "kinetic_energy": "P 93%"}, {"frequency_cm-1": 238, "symmetry": "Bg", "relative_intensity": null, "raman_active": true, "kinetic_energy": "P 64%, Fe 36%"}, {"frequency_cm-1": 245, "symmetry": "Bu (⊥ b)", "relative_intensity": 8, "raman_active": false, "kinetic_energy": "P 76%, Fe 24%"}, {"frequency_cm-1": 246, "symmetry": "Au (∥ b)", "relative_intensity": 6, "raman_active": false, "kinetic_energy": "P 88%"}, {"frequency_cm-1": 263, "symmetry": "Ag", "relative_intensity": null, "raman_active": true, "kinetic_energy": "P 94%"}, {"frequency_cm-1": 284, "symmetry": "Bg", "relative_intensity": null, "raman_active": true, "kinetic_energy": "P 82%, Fe 18%"}, {"frequency_cm-1": 289, "symmetry": "Bu (⊥ b)", "relative_intensity": 17, "raman_active": false, "kinetic_energy": "Fe 67%, P 33%", "motion": "stretches Fe–P"}, {"frequency_cm-1": 291, "symmetry": "Au (∥ b)", "relative_intensity": 0, "raman_active": false, "kinetic_energy": "P 75%, Fe 25%"}, {"frequency_cm-1": 300, "symmetry": "Bg", "relative_intensity": null, "raman_active": true, "kinetic_energy": "P 85%, Fe 15%"}, {"frequency_cm-1": 304, "symmetry": "Bu (⊥ b)", "relative_intensity": 3, "raman_active": false, "kinetic_energy": "P 89%"}, {"frequency_cm-1": 307, "symmetry": "Ag", "relative_intensity": null, "raman_active": true, "kinetic_energy": "P 100%"}, {"frequency_cm-1": 314, "symmetry": "Bu (⊥ b)", "relative_intensity": 18, "raman_active": false, "kinetic_energy": "P 63%, Fe 37%"}, {"frequency_cm-1": 320, "symmetry": "Bg", "relative_intensity": null, "raman_active": true, "kinetic_energy": "P 99%"}, {"frequency_cm-1": 322, "symmetry": "Au (∥ b)", "relative_intensity": 10, "raman_active": false, "kinetic_energy": "P 62%, Fe 38%"}, {"frequency_cm-1": 330, "symmetry": "Bu (⊥ b)", "relative_intensity": 0, "raman_active": false, "kinetic_energy": "P 94%"}, {"frequency_cm-1": 331, "symmetry": "Au (∥ b)", "relative_intensity": 6, "raman_active": false, "kinetic_energy": "P 66%, Fe 34%", "motion": "stretches Fe–P"}, {"frequency_cm-1": 335, "symmetry": "Bg", "relative_intensity": null, "raman_active": true, "kinetic_energy": "P 96%"}, {"frequency_cm-1": 342, "symmetry": "Ag", "relative_intensity": null, "raman_active": true, "kinetic_energy": "P 72%, Fe 28%", "motion": "stretches Fe–P"}, {"frequency_cm-1": 344, "symmetry": "Bu (⊥ b)", "relative_intensity": 0, "raman_active": false, "kinetic_energy": "P 60%, Fe 40%", "motion": "stretches Fe–P"}, {"frequency_cm-1": 350, "symmetry": "Bu (⊥ b)", "relative_intensity": 32, "raman_active": false, "kinetic_energy": "Fe 66%, P 34%", "motion": "stretches Fe–P"}, {"frequency_cm-1": 350, "symmetry": "Ag", "relative_intensity": null, "raman_active": true, "kinetic_energy": "P 75%, Fe 25%", "motion": "stretches Fe–P"}, {"frequency_cm-1": 351, "symmetry": "Au (∥ b)", "relative_intensity": 4, "raman_active": false, "kinetic_energy": "P 67%, Fe 33%", "motion": "stretches Fe–P"}, {"frequency_cm-1": 354, "symmetry": "Bg", "relative_intensity": null, "raman_active": true, "kinetic_energy": "Fe 51%, P 49%", "motion": "stretches Fe–P"}, {"frequency_cm-1": 364, "symmetry": "Bu (⊥ b)", "relative_intensity": 65, "raman_active": false, "kinetic_energy": "Fe 60%, P 40%", "motion": "stretches Fe–P"}, {"frequency_cm-1": 374, "symmetry": "Au (∥ b)", "relative_intensity": 100, "raman_active": false, "kinetic_energy": "Fe 60%, P 40%", "motion": "stretches Fe–P"}, {"frequency_cm-1": 397, "symmetry": "Bu (⊥ b)", "relative_intensity": 32, "raman_active": false, "kinetic_energy": "P 61%, Fe 39%", "motion": "stretches Fe–P"}, {"frequency_cm-1": 404, "symmetry": "Au (∥ b)", "relative_intensity": 2, "raman_active": false, "kinetic_energy": "P 70%, Fe 30%", "motion": "stretches Fe–P"}, {"frequency_cm-1": 406, "symmetry": "Bg", "relative_intensity": null, "raman_active": true, "kinetic_energy": "P 100%", "motion": "stretches P–P"}, {"frequency_cm-1": 408, "symmetry": "Ag", "relative_intensity": null, "raman_active": true, "kinetic_energy": "P 100%", "motion": "stretches P–P"}, {"frequency_cm-1": 414, "symmetry": "Bg", "relative_intensity": null, "raman_active": true, "kinetic_energy": "P 84%, Fe 16%", "motion": "stretches P–P and Fe–P"}, {"frequency_cm-1": 425, "symmetry": "Bu (⊥ b)", "relative_intensity": 0, "raman_active": false, "kinetic_energy": "P 90%", "motion": "stretches P–P"}, {"frequency_cm-1": 428, "symmetry": "Ag", "relative_intensity": null, "raman_active": true, "kinetic_energy": "P 100%", "motion": "stretches P–P"}, {"frequency_cm-1": 429, "symmetry": "Au (∥ b)", "relative_intensity": 4, "raman_active": false, "kinetic_energy": "P 97%", "motion": "stretches P–P"}, {"frequency_cm-1": 431, "symmetry": "Ag", "relative_intensity": null, "raman_active": true, "kinetic_energy": "P 99%", "motion": "stretches P–P"}, {"frequency_cm-1": 432, "symmetry": "Bg", "relative_intensity": null, "raman_active": true, "kinetic_energy": "P 99%", "motion": "stretches P–P"}, {"frequency_cm-1": 434, "symmetry": "Ag", "relative_intensity": null, "raman_active": true, "kinetic_energy": "P 89%", "motion": "stretches P–P and Fe–P"}, {"frequency_cm-1": 438, "symmetry": "Au (∥ b)", "relative_intensity": 6, "raman_active": false, "kinetic_energy": "P 93%", "motion": "stretches P–P and Fe–P"}, {"frequency_cm-1": 439, "symmetry": "Bu (⊥ b)", "relative_intensity": 12, "raman_active": false, "kinetic_energy": "P 95%", "motion": "stretches P–P"}, {"frequency_cm-1": 443, "symmetry": "Au (∥ b)", "relative_intensity": 0, "raman_active": false, "kinetic_energy": "P 94%", "motion": "stretches P–P"}, {"frequency_cm-1": 445, "symmetry": "Bg", "relative_intensity": null, "raman_active": true, "kinetic_energy": "P 80%, Fe 20%", "motion": "stretches Fe–P and P–P"}, {"frequency_cm-1": 451, "symmetry": "Ag", "relative_intensity": null, "raman_active": true, "kinetic_energy": "P 100%", "motion": "stretches P–P and Fe–P"}, {"frequency_cm-1": 464, "symmetry": "Ag", "relative_intensity": null, "raman_active": true, "kinetic_energy": "P 99%", "motion": "stretches P–P"}, {"frequency_cm-1": 474, "symmetry": "Bu (⊥ b)", "relative_intensity": 1, "raman_active": false, "kinetic_energy": "P 96%", "motion": "stretches P–P"}, {"frequency_cm-1": 475, "symmetry": "Bg", "relative_intensity": null, "raman_active": true, "kinetic_energy": "P 97%", "motion": "stretches P–P and Fe–P"}, {"frequency_cm-1": 485, "symmetry": "Au (∥ b)", "relative_intensity": 5, "raman_active": false, "kinetic_energy": "P 98%", "motion": "stretches P–P"}, {"frequency_cm-1": 502, "symmetry": "Ag", "relative_intensity": null, "raman_active": true, "kinetic_energy": "P 99%", "motion": "stretches P–P"}, {"frequency_cm-1": 505, "symmetry": "Bg", "relative_intensity": null, "raman_active": true, "kinetic_energy": "P 100%", "motion": "stretches P–P"}, {"frequency_cm-1": 533, "symmetry": "Au (∥ b)", "relative_intensity": 1, "raman_active": false, "kinetic_energy": "P 98%", "motion": "stretches P–P"}, {"frequency_cm-1": 533, "symmetry": "Ag", "relative_intensity": null, "raman_active": true, "kinetic_energy": "P 100%", "motion": "stretches P–P"}]}, "ground_state": {"method": "r²SCAN", "program": "dft", "energy_above_hull_meV_per_atom": 0, "magnetic_order": "none"}, "notes_on_the_results": {"notes": ["The Born charges, as means over directions and each element's atoms, are −4.74 for Fe and 1.18 for P. A line's dipole needn't follow from the mean Born charges, since their principal values run from −6.31 to −3.18 for Fe and from 0.54 to 1.71 for P."]}, "run_times": {"this_property": ["r²SCAN DFPT Γ-point phonons, permittivity and Born charges with their ground state (20 atoms, 80 k-points, further k-points of its own for the field's response): 8 s on one H100 GPU."]}}